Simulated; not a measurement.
{"formula": "Mn2RuTe6", "space_group": "P-31m", "property": "plasma frequency and Fermi velocity", "method": {"name": "r²SCAN+rVV10", "program": "The DFT code and BoltzTraP2 26.3.1", "known_error": "In our tests on 28 metals, its plasma frequencies missed the measured ones by 13% in the median and were mostly too high, most of all in the magnets Fe and FeSn, at 1.7 and 2.6 times the measured."}, "notes": ["BoltzTraP2 interpolated the bands from 1102 irreducible k-points. The sums over the Fermi surface are at 300 K, without spin–orbit coupling. The plasma frequency is Drude's, unscreened. All electrons are taken to have one mean free path λ, which isn't calculated. Correlations that make electrons heavier are left out.", "These are the figures of the magnetic order that is given, and can change much with that order.", "The remaining notes are on the crystal's structure and ground state.", "r²SCAN+rVV10 can give a metal moments that are too large, or that the real one lacks, and can choose the wrong order."], "caution": "The crystal's structure or ground state is in some doubt; see the notes after the results.", "structure": {"cell": {"a": 6.773, "c": 5.783}, "sites": [["Mn", "2c", "1/3", "2/3", 0], ["Ru", "1a", 0, 0, 0], ["Te", "6k", 0.3274, 0, 0.2529]], "relaxed_in": "r²SCAN+rVV10", "starting_structure": "a calculated one from the Alexandria database"}, "values": {"plasma_frequency_eV": 2.34, "rms_fermi_velocity_1e5_m_per_s": 2.99, "resistivity_times_mean_free_path_1e-16_ohm_m2": 30.0, "lowest_plasma_frequency_eV": 1.57, "highest_plasma_frequency_eV": 2.64, "resistivity_times_mean_free_path_along_best_axis_1e-16_ohm_m2": 24.0, "resistivity_times_mean_free_path_along_worst_axis_1e-16_ohm_m2": 60.8}, "ground_state": {"method": "r²SCAN+rVV10", "program": "dft", "energy_above_hull_meV_per_atom": 102, "magnetic_order": "antiferromagnetic", "kind_of_order_is_decided_in_this_method": false}, "notes_on_the_results": {"notes": ["The plasma frequency is 2.64 eV in the ab plane and 1.57 along c, with a root mean square of 2.34. On their own k-mesh, these sums have 0.60 states per eV and atom at the Fermi level.", "The resistivity times λ is 24.0 × 10⁻¹⁶ Ω m² in the ab plane and 60.8 along c, with a harmonic mean of 30.0.", "The remaining notes are on the crystal's structure and ground state.", "The magnetic order is undecided, since the lowest states are too close to rank with confidence.", "Against the structure on which the magnetic orders were first compared, the lowest one's relaxation strains the crystal by up to 2.3%."]}, "run_times": {"this_property": ["r²SCAN+rVV10 single point with band energies, 11 runs (18 atoms, 320 k-points, spin-polarised): from 21 s (bands at 28 k-points) to 4.2 min (bands at 320 k-points) on 16 vCPUs, summing to 21 min.", "BoltzTraP2, band interpolation and Boltzmann transport, 5 runs (18 atoms, 20 bands): from 3 s (168 irreducible k-points) to 11 s (1,102 irreducible k-points) on 4 vCPUs, summing to 26 s.", "Together these used 5.6 vCPU-hours."]}}